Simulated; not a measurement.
{"series": "Guests making the same hops into vacancies of amorphous Ni₅₀Ta₅₀, in which only the guest changes", "guest": "Ga", "host": "amorphous Ni₅₀Ta₅₀", "what": "One Ga atom on a site of Ni or Ta, hopping into a vacancy of that site's element beside it. A real glass needn't diffuse by vacancies, which can close up, above all when it's warm.", "method": "Plane-wave PAW DFT in our DFT code, in neutral cells at the host's own lattice, with a Gaussian smearing of 0.1 eV and no vibrational terms. r²SCAN relaxed the atoms to about 0.025 eV/Å, and ran climbing-image elastic bands to 0.06, at the one k-point (¼, ¼, ¼) and without the program's default test that a top has only one unstable direction. Its energies are single points with a search for lower electronic states, on a shifted 2×2×2 mesh, with a smooth cutoff centred on 510 eV, and are extrapolated to no smearing. PBEsol and RPBE have the same structures, scaled to the host's volume in that functional, with no relaxation or search of their own, so a very low barrier can come out negative. They start from r²SCAN's state, or for a foreign guest from V to Ni afresh, with a moment on it.", "search": "The learned potential PET-MAD-S 1.6 tried 96 random vacancies, each with up to three of its nearest like atoms. 76 stayed open at both ends of a hop with a barrier, and each took its easiest such hop. r²SCAN ran 12 of them for the host's own atom, and these are among those that it confirmed. So they aren't a fair sample of all its sites, and probably favour that atom over a guest. A guest starts from that atom's band. The potential also relaxed three bowed paths for it, and r²SCAN ran the lowest that went another way, if that was about as low. Other neighbours' hops, and the vacancy's way back round the guest, weren't tried.", "definitions": "The substitution energy is that of exchanging a host atom for the guest, with both elements as reservoirs. It and the binding count from any lower state to which the host relaxed once its atom was put back (host_settled_by_eV). A vacancy's formation energy is against its own element too. The binding is positive where the guest makes the vacancy cheaper to form. The barrier is the path's top over its start. The activation over the host's own atom is the guest's barrier, less that atom's on the same hop and less the binding. An element's reference is its crystal, relaxed in each functional: orthorhombic (α) Ga; face-centred cubic Ni (μB an atom: 0.7 in r²SCAN, 0.6 in PBEsol, 0.7 in RPBE); body-centred cubic Ta. A rate is (kT/h) exp(−barrier/kT), with that prefactor assumed, for a guest that is already at the start. It ignores the hop back, and so is no rate of diffusion. Neighbours lie within 0.45 Å of the sum of the two covalent radii. Charges and volumes are Bader's, and are null where the program warned of unstable basins at or beside the guest, and for Be, whose charges proved erratic. Moments are Hirshfeld's, and in a host that is otherwise no magnet a small one on the cell alone may be an artefact. atoms_near lists those within 3.6 Å of the guest, by their x, y and z from it in Å. band is at the one k-point, and gives each image's distance of the guest from its start in Å, and its energy in eV. Of the other bands, an unfinished one was usually stopped as too high, so its top is no saddle, and one to no well ends under 0.05 eV below its top. band's_warnings are the program's own codes. estimated_change_at_a_relaxed_volume_eV comes from the pressures and the bulk modulus, and isn't included in any value.", "lab_check": "This missed its check. In 14 cases in glasses of metals alone, changes between guests in the main method's mean activation over the host's own atom were set against those in measured activation energies of diffusion (Hahn et al., 1987; Dörner and Mehrer, 1991; Sharma et al., 1994; Faupel et al., 2003). They were off by a mean of 0.28 eV, or 99% of their measured size, and 3 of the 6 over 0.3 eV had the right sign. No barrier, binding, substitution energy or vacancy's energy was checked by itself.", "known_errors": "Sites differ, and one guest's barriers in one host scatter by a median 60% of their mean. A missed path leaves a barrier too high. Twice as many bowed paths from another seed moved 48 barriers by a mean of 0.000 eV (0.0% of their mean size). Going from the one k-point to the mesh moved 1309 barriers of voids and vacancies by a mean of 0.05 eV (5% of their mean size), and a 3×3×3 mesh then moved 16 voids' barriers by a mean of 0.02 eV (1% of their mean size). VASP's r²SCAN, on the same structures, differed from 23 barriers by a mean of 0.005 eV (0.5% of their mean size). The test of a top's order left 13 voids' barriers unchanged, 12 of them in metallic glasses. Three more, in trial cells of nitrides, gave no comparison, as the repeat found a lower start. No larger cell was tried.", "the_host": {"cells": "3 periodic cells with no surface, chosen from four or five for a low energy and no strong Bragg peak, though so small a cell can be partly ordered or demixed. Learned potentials quenched them from the melt (NEP89, under 1 GPa, at about 2 and 8 K/ps). The learned PET-MAD-S 1.6 annealed each briefly and kept whichever of 450 or more local disturbances, swaps of unlike atoms among them, lowered it, and r²SCAN relaxed it to about zero stress. Such a glass can still settle further, and a deposited film can be more porous, less pure or crystalline.", "atoms_in_a_cell": {"Ni": 50, "Ta": 50}, "in_r²SCAN_without_spin": {"density_g_cm3": 13.91, "one_cell's_rough_bulk_modulus_GPa": 230, "states_at_the_Fermi_level_per_eV_and_atom": 0.83, "mean_Bader_charges_e": {"Ni": -0.81, "Ta": 0.81}}}, "over_the_hops": {"on_Ni_sites": {"substitution_energy_eV": {"count": 2, "mean": {"r²SCAN": -0.06, "PBEsol": 0.03, "RPBE": 0.12}, "r²SCAN's_range": [-0.14, 0.02], "r²SCAN's_standard_error": 0.08, "methods'_agreement_beyond_0.05_eV": {"on_each_member's_sign": {"agree": 0, "disagree": 0, "too_close_to_tell": 2}, "on_each_pair's_order": {"agree": 1, "disagree": 0}}}, "binding_to_the_vacancy_eV": {"count": 2, "mean": {"r²SCAN": -0.04, "PBEsol": 0.0}, "r²SCAN's_range": [-0.15, 0.06], "r²SCAN's_standard_error": 0.11, "methods'_agreement_beyond_0.05_eV": {"on_each_member's_sign": {"agree": 2, "disagree": 0}, "on_each_pair's_order": {"agree": 1, "disagree": 0}}}, "barrier_eV": {"count": 2, "mean": {"PBEsol": 1.48, "RPBE": 1.31}, "r²SCAN's_range": [0.33], "r²SCAN's_standard_error": 1.17, "methods'_agreement_beyond_0.05_eV": {"on_each_member's_sign": {"agree": 2, "disagree": 0}, "on_each_pair's_order": {"agree": 1, "disagree": 0}}}, "activation_over_the_host's_own_atom_eV": {"count": 2, "mean": {"RPBE": -0.04}, "r²SCAN's_range": [-0.45], "r²SCAN's_standard_error": 0.46, "methods'_agreement_beyond_0.05_eV": {"on_each_member's_sign": {"agree": 2, "disagree": 0}, "on_each_pair's_order": {"agree": 1, "disagree": 0}}}}, "on_Ta_sites": {"substitution_energy_eV": {"count": 2, "mean": {"r²SCAN": -0.64, "PBEsol": -0.65, "RPBE": -0.51}, "r²SCAN's_range": [-0.66, -0.62], "r²SCAN's_standard_error": 0.02, "methods'_agreement_beyond_0.05_eV": {"on_each_member's_sign": {"agree": 2, "disagree": 0}, "on_each_pair's_order": {"agree": 0, "disagree": 0, "too_close_to_tell": 1}}}, "binding_to_the_vacancy_eV": {"count": 2, "mean": {"r²SCAN": -0.04, "RPBE": 0.04}, "r²SCAN's_range": [-0.09, 0.02], "r²SCAN's_standard_error": 0.06, "methods'_agreement_beyond_0.05_eV": {"on_each_member's_sign": {"agree": 0, "disagree": 0, "too_close_to_tell": 2}, "on_each_pair's_order": {"agree": 1, "disagree": 0}}}, "barrier_eV": {"count": 2, "mean": {"r²SCAN": 0.31, "PBEsol": 0.26, "RPBE": 0.23}, "r²SCAN's_range": [0.26, 0.36], "r²SCAN's_standard_error": 0.05, "methods'_agreement_beyond_0.05_eV": {"on_each_member's_sign": {"agree": 2, "disagree": 0}, "on_each_pair's_order": {"agree": 0, "disagree": 0, "too_close_to_tell": 1}}}, "activation_over_the_host's_own_atom_eV": {"count": 2, "mean": {"r²SCAN": 0.15, "PBEsol": 0.13, "RPBE": -0.02}, "r²SCAN's_range": [0.3], "r²SCAN's_standard_error": 0.15, "methods'_agreement_beyond_0.05_eV": {"on_each_member's_sign": {"agree": 1, "disagree": 0, "too_close_to_tell": 1}, "on_each_pair's_order": {"agree": 1, "disagree": 0}}}}}, "hops": [{"hop": 1, "cell": 1, "between_sites_of": "Ni", "barrier_eV": {"r²SCAN": 0.33, "PBEsol": 0.29, "RPBE": 0.29}, "end_over_start_eV": {"r²SCAN": 0.19, "PBEsol": 0.17, "RPBE": 0.16}, "substitution_energy_eV": {"r²SCAN": 0.02, "PBEsol": 0.11, "RPBE": 0.21}, "binding_to_the_vacancy_eV": {"r²SCAN": -0.15, "PBEsol": -0.1, "RPBE": -0.08}, "activation_over_the_host's_own_atom_eV": {"r²SCAN": -0.45, "PBEsol": -0.47, "RPBE": -0.46}, "barrier_of_the_host's_own_atom_eV": {"r²SCAN": 0.93, "PBEsol": 0.86, "RPBE": 0.83}, "vacancy's_formation_energy_with_no_guest_eV": {"r²SCAN": 1.58, "PBEsol": 1.68, "RPBE": 1.55}, "log10_of_the_hop's_rate_per_s": {"100 °C": {"r²SCAN": 8.5, "PBEsol": 8.9, "RPBE": 9.0, "spread": 0.5}, "400 °C": {"r²SCAN": 10.7, "PBEsol": 10.9, "RPBE": 11.0, "spread": 0.3}}, "in_r²SCAN": {"with_no_vacancy": {"distance_from_the_site_Å": 0.1, "neighbours": {"Ni": {"count": 2, "shortest_Å": 2.31, "mean_Å": 2.38}, "Ta": {"count": 8, "shortest_Å": 2.65, "mean_Å": 2.77}}, "charge_e": -0.62, "volume_Å³": 15.0, "moment_μB": 0.0}, "at_the_start": {"neighbours": {"Ni": {"count": 1, "shortest_Å": 2.57, "mean_Å": 2.57}, "Ta": {"count": 8, "shortest_Å": 2.62, "mean_Å": 2.75}}, "charge_e": -0.78, "volume_Å³": 17.1, "moment_μB": 0.0, "atoms_near": "Ni -0.47 1.34 2.14; Ta 0.03 0.78 -2.51; Ta -2.21 -0.50 1.35; Ta -0.09 -2.57 0.59; Ta 2.45 0.73 -0.93; Ta 0.93 2.58 0.18; Ta -2.01 1.90 -0.17; Ta 1.90 0.10 2.04; Ta 1.39 -1.82 -2.01; Ni 3.00 -1.66 0.25"}, "at_the_top": {"neighbours": {"Ta": {"count": 8, "shortest_Å": 2.5, "mean_Å": 2.84}}, "charge_e": -0.69, "volume_Å³": 17.6, "moment_μB": 0.0}, "moving_most_across_the_top": "the guest", "at_the_end": {"neighbours": {"Ni": {"count": 1, "shortest_Å": 2.77, "mean_Å": 2.77}, "Ta": {"count": 8, "shortest_Å": 2.54, "mean_Å": 2.74}}, "charge_e": -0.76, "volume_Å³": 17.1, "moment_μB": 0.0}, "jump_Å": 1.72, "neighbours_left_behind": 4, "other_atoms_that_moved_over_1_Å": [], "band": [[0.0, 0.0], [0.2, 0.07], [0.7, 0.31], [1.0, 0.37], [1.3, 0.33], [0.25], [1.7, 0.22]], "moved_with_spin": false, "rise_in_the_cell's_pressure_from_start_to_top_GPa": -0.12, "estimated_change_at_a_relaxed_volume_eV": {"barrier": 0.0}}}, {"hop": 2, "cell": 1, "between_sites_of": "Ni", "barrier_eV": {"PBEsol": 2.67, "RPBE": 2.33}, "end_over_start_eV": {"r²SCAN": 2.1, "PBEsol": 2.22, "RPBE": 1.94}, "substitution_energy_eV": {"r²SCAN": -0.14, "PBEsol": -0.05, "RPBE": 0.03}, "binding_to_the_vacancy_eV": {"r²SCAN": 0.06, "PBEsol": 0.09, "RPBE": 0.06}, "activation_over_the_host's_own_atom_eV": {"PBEsol": 0.45, "RPBE": 0.39}, "barrier_of_the_host's_own_atom_eV": {"r²SCAN": 2.12, "PBEsol": 2.13, "RPBE": 1.87}, "vacancy's_formation_energy_with_no_guest_eV": {"r²SCAN": 0.81, "PBEsol": 0.81, "RPBE": 0.8}, "log10_of_the_hop's_rate_per_s": {"100 °C": {"r²SCAN": -23.1, "PBEsol": -23.1, "RPBE": -18.6, "spread": 4.5}, "400 °C": {"r²SCAN": -6.8, "PBEsol": -6.8, "RPBE": -4.3, "spread": 2.5}}, "in_r²SCAN": {"with_no_vacancy": {"distance_from_the_site_Å": 0.3, "neighbours": {"Ni": {"count": 6, "shortest_Å": 2.36, "mean_Å": 2.47}, "Ta": {"count": 6, "shortest_Å": 2.69, "mean_Å": 2.88}}, "charge_e": -0.13, "volume_Å³": 13.0, "moment_μB": 0.0}, "at_the_start": {"neighbours": {"Ni": {"count": 5, "shortest_Å": 2.38, "mean_Å": 2.46}, "Ta": {"count": 7, "shortest_Å": 2.65, "mean_Å": 2.93}}, "charge_e": -0.3, "volume_Å³": 14.2, "moment_μB": 0.0, "atoms_near": "Ni 1.03 -1.61 -1.42; Ni -2.30 -0.36 0.55; Ni -1.61 1.69 -0.68; Ni 2.43 0.32 -0.45; Ni -1.48 -0.16 -2.14; Ta -0.84 1.37 2.10; Ta 1.52 -1.81 1.28; Ta 1.04 0.92 -2.39; Ta -1.23 -2.61 -0.92; Ta 1.98 1.33 1.88; Ta 0.74 3.00 -0.08; Ta -1.26 -2.13 2.06"}, "at_the_top": {"neighbours": {"Ni": {"count": 2, "shortest_Å": 2.48, "mean_Å": 2.61}, "Ta": {"count": 7, "shortest_Å": 2.48, "mean_Å": 2.79}}, "charge_e": -0.53, "volume_Å³": 15.9, "moment_μB": 0.0, "atoms_near": "Ni -2.05 -0.21 -1.38; Ta -1.22 2.16 -0.09; Ta 1.58 -1.87 -0.48; Ta -1.34 -2.22 0.38; Ta 2.02 1.76 0.25; Ni 1.88 0.65 -1.90; Ta -0.45 -0.36 2.76; Ni 0.72 -2.50 1.86; Ta 2.38 -0.38 2.10; Ta -2.92 -0.26 1.35; Ni 0.82 -1.21 -3.06; Ta 0.45 2.28 2.65; Ni 3.50 -0.41 -0.15"}, "moving_most_across_the_top": "the guest", "at_the_end": {"neighbours": {"Ni": {"count": 2, "shortest_Å": 2.7, "mean_Å": 2.79}, "Ta": {"count": 8, "shortest_Å": 2.52, "mean_Å": 2.68}}, "charge_e": -0.9, "volume_Å³": 16.1, "moment_μB": 0.0}, "jump_Å": 2.47, "neighbours_left_behind": 7, "other_atoms_that_moved_over_1_Å": [], "band": [[0.0, 0.0], [0.1, 0.08], [0.3, 0.4], [0.7, 1.26], [1.3, 2.4], [1.8, 2.68], [2.2, 2.49], [2.5, 2.23], [2.5, 2.16]], "moved_with_spin": false, "rise_in_the_cell's_pressure_from_start_to_top_GPa": 1.19, "estimated_change_at_a_relaxed_volume_eV": {"barrier": 0.02}}}, {"hop": 3, "cell": 2, "between_sites_of": "Ta", "barrier_eV": {"r²SCAN": 0.26, "PBEsol": 0.23, "RPBE": 0.2}, "end_over_start_eV": {"r²SCAN": -0.04, "PBEsol": -0.02, "RPBE": 0.0}, "substitution_energy_eV": {"r²SCAN": -0.62, "PBEsol": -0.62, "RPBE": -0.47}, "binding_to_the_vacancy_eV": {"r²SCAN": 0.02, "PBEsol": 0.07, "RPBE": 0.09}, "activation_over_the_host's_own_atom_eV": {"r²SCAN": -0.01, "PBEsol": -0.01, "RPBE": -0.15}, "barrier_of_the_host's_own_atom_eV": {"r²SCAN": 0.25, "PBEsol": 0.17, "RPBE": 0.26}, "vacancy's_formation_energy_with_no_guest_eV": {"r²SCAN": 1.51, "PBEsol": 1.63, "RPBE": 1.46}, "log10_of_the_hop's_rate_per_s": {"100 °C": {"r²SCAN": 9.4, "PBEsol": 9.7, "RPBE": 10.2, "spread": 0.8}, "400 °C": {"r²SCAN": 11.2, "PBEsol": 11.4, "RPBE": 11.6, "spread": 0.4}}, "in_r²SCAN": {"with_no_vacancy": {"distance_from_the_site_Å": 0.1, "neighbours": {"Ni": {"count": 3, "shortest_Å": 2.39, "mean_Å": 2.58}, "Ta": {"count": 8, "shortest_Å": 2.61, "mean_Å": 2.9}}, "charge_e": -0.33, "volume_Å³": 14.9, "moment_μB": 0.0}, "at_the_start": {"neighbours": {"Ni": {"count": 3, "shortest_Å": 2.44, "mean_Å": 2.55}, "Ta": {"count": 7, "shortest_Å": 2.76, "mean_Å": 2.94}}, "charge_e": -0.18, "volume_Å³": 16.4, "moment_μB": 0.0, "atoms_near": "Ni -1.28 -2.07 0.17; Ni -1.95 1.22 -0.97; Ni 2.00 1.83 -0.12; Ta -0.25 2.75 0.08; Ta 2.77 -0.53 -0.10; Ta 0.94 -2.07 -1.77; Ta 1.06 -2.17 1.59; Ta -1.48 -0.57 2.53; Ta 1.20 0.45 2.75; Ta -1.83 -1.28 -2.24; Ni -2.44 1.55 1.37; Ta -3.43 -0.60 0.00"}, "at_the_top": {"neighbours": {"Ni": {"count": 3, "shortest_Å": 2.4, "mean_Å": 2.56}, "Ta": {"count": 4, "shortest_Å": 2.69, "mean_Å": 2.79}}, "charge_e": -0.06, "volume_Å³": 16.3, "moment_μB": 0.0, "atoms_near": "Ni -2.18 1.01 -0.10; Ni 1.78 1.60 0.72; Ta 0.78 -2.36 -1.01; Ta -0.48 2.54 0.98; Ni -1.43 -2.16 0.99; Ta 2.60 -0.75 0.71; Ta -2.04 -1.51 -1.42; Ni 1.83 -0.29 -2.47; Ni -1.85 0.61 -2.59; Ni -1.17 2.69 -1.48; Ni -0.19 -1.03 -3.33; Ta 0.86 -2.36 2.42; Ni 3.24 0.93 -1.22"}, "moving_most_across_the_top": "the guest", "at_the_end": {"neighbours": {"Ni": {"count": 5, "shortest_Å": 2.47, "mean_Å": 2.59}, "Ta": {"count": 6, "shortest_Å": 2.78, "mean_Å": 2.93}}, "charge_e": -0.01, "volume_Å³": 15.1, "moment_μB": 0.0}, "jump_Å": 1.79, "neighbours_left_behind": 4, "other_atoms_that_moved_over_1_Å": [], "band": [[0.0, 0.0], [0.2, 0.04], [0.6, 0.17], [0.9, 0.21], [1.2, 0.15], [-0.01], [1.8, -0.09]], "moved_with_spin": false, "rise_in_the_cell's_pressure_from_start_to_top_GPa": 0.03, "estimated_change_at_a_relaxed_volume_eV": {"barrier": 0.0}}}, {"hop": 4, "cell": 3, "between_sites_of": "Ta", "barrier_eV": {"r²SCAN": 0.36, "PBEsol": 0.28, "RPBE": 0.27}, "end_over_start_eV": {"r²SCAN": -0.11, "PBEsol": -0.2, "RPBE": -0.15}, "substitution_energy_eV": {"r²SCAN": -0.66, "PBEsol": -0.68, "RPBE": -0.54}, "binding_to_the_vacancy_eV": {"r²SCAN": -0.09, "PBEsol": -0.09, "RPBE": -0.02}, "activation_over_the_host's_own_atom_eV": {"r²SCAN": 0.3, "PBEsol": 0.27, "RPBE": 0.12}, "barrier_of_the_host's_own_atom_eV": {"r²SCAN": 0.15, "PBEsol": 0.1, "RPBE": 0.17}, "vacancy's_formation_energy_with_no_guest_eV": {"r²SCAN": 2.99, "PBEsol": 3.06, "RPBE": 2.75}, "log10_of_the_hop's_rate_per_s": {"100 °C": {"r²SCAN": 8.0, "PBEsol": 9.1, "RPBE": 9.3, "spread": 1.3}, "400 °C": {"r²SCAN": 10.4, "PBEsol": 11.1, "RPBE": 11.1, "spread": 0.7}}, "in_r²SCAN": {"with_no_vacancy": {"distance_from_the_site_Å": 0.1, "neighbours": {"Ni": {"count": 5, "shortest_Å": 2.37, "mean_Å": 2.62}, "Ta": {"count": 7, "shortest_Å": 2.72, "mean_Å": 2.88}}, "charge_e": -0.19, "volume_Å³": 14.2, "moment_μB": 0.0}, "at_the_start": {"neighbours": {"Ni": {"count": 5, "shortest_Å": 2.37, "mean_Å": 2.53}, "Ta": {"count": 7, "shortest_Å": 2.88, "mean_Å": 3.07}}, "charge_e": 0.08, "volume_Å³": 15.5, "moment_μB": 0.0, "atoms_near": "Ni 1.11 1.46 1.50; Ni -0.03 -2.39 -0.62; Ni -1.55 -0.74 -1.79; Ni 0.10 0.90 -2.50; Ni 0.49 2.55 -0.66; Ta 1.75 -1.94 1.23; Ta -1.39 1.90 1.77; Ta -1.92 1.89 -1.20; Ta -2.91 -0.35 0.46; Ta 0.42 -0.15 3.18; Ta -1.03 -2.56 1.74; Ta 0.56 -1.42 -2.91"}, "at_the_top": {"neighbours": {"Ni": {"count": 5, "shortest_Å": 2.39, "mean_Å": 2.56}, "Ta": {"count": 2, "shortest_Å": 2.79, "mean_Å": 2.85}}, "charge_e": 0.25, "volume_Å³": 15.9, "moment_μB": 0.0, "atoms_near": "Ni 0.00 1.36 1.97; Ni -0.97 0.87 -2.04; Ni -0.59 2.49 -0.17; Ni -1.12 -2.39 -0.08; Ta 0.67 -2.02 1.80; Ni 1.25 -2.39 -0.78; Ta -0.56 -1.48 -2.44; Ni -2.60 -0.74 -1.25; Ni 1.97 2.27 0.82; Ni 2.95 -1.40 0.82; Ta 2.29 0.29 2.50; Ta -2.98 1.86 -0.70; Ta 0.83 2.56 -2.38"}, "moving_most_across_the_top": "the guest", "at_the_end": {"neighbours": {"Ni": {"count": 8, "shortest_Å": 2.53, "mean_Å": 2.7}, "Ta": {"count": 6, "shortest_Å": 2.95, "mean_Å": 3.12}}, "charge_e": 0.16, "volume_Å³": 15.1, "moment_μB": 0.0}, "jump_Å": 2.36, "neighbours_left_behind": 7, "other_atoms_that_moved_over_1_Å": [], "band": [[0.0, 0.0], [0.3, 0.08], [0.8, 0.25], [1.2, 0.31], [1.7, 0.18], [2.2, -0.07], [2.4, -0.13]], "moved_with_spin": false, "rise_in_the_cell's_pressure_from_start_to_top_GPa": -0.13, "estimated_change_at_a_relaxed_volume_eV": {"barrier": -0.01}}}], "run_times": ["r²SCAN relaxations and elastic bands in our DFT code, for a hop into a vacancy, 7 runs (99 atoms): 27 to 48 s each on one H100.", "searches for lower electronic states, and single points in r²SCAN, PBEsol and RPBE, in our DFT code, 6 runs (99 to 100 atoms): 58 to 183 s each on one H200.", "a search for paths on the learned potential PET-MAD-S 1.6, 4 runs (99 atoms): 442 to 620 s each on 4 vCPUs (AMD EPYC).", "searches for lower electronic states, and single points in r²SCAN, PBEsol and RPBE, in our DFT code, 9 runs (99 to 100 atoms): 56 to 199 s each on one H100.", "r²SCAN relaxations in our DFT code, of a guest on the host's site, 4 runs (100 atoms): 264 to 493 s each on 8 vCPUs (AMD EPYC 9755, Intel Xeon 6975P-C).", "r²SCAN relaxations and elastic bands in our DFT code, for a hop into a vacancy (99 atoms): 27 s on one H200.", "r²SCAN relaxation of an element's crystal in our DFT code, 3 runs (1 to 4 atoms): 7 to 23 s each on 8 vCPUs (AMD EPYC).", "PBEsol relaxation of an element's crystal in our DFT code, 3 runs (1 to 4 atoms): 7 to 18 s each on 8 vCPUs (AMD EPYC).", "RPBE relaxation of an element's crystal in our DFT code, 3 runs (1 to 4 atoms): 8 to 18 s each on 8 vCPUs (AMD EPYC)."]}